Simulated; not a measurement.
{"series": "dissociative adsorption, as the face changes (reaction: N₂H₄(g) → NH₂* + NH₂*; crystal: AlN; cover of the other sites: none)", "what_changes": "the face", "about": "These values are gathered from the members' own records, and the series may have further members that aren't given here. A pair of members is compared in the methods that have both. The methods disagree on it if two put it in opposite orders, each by more than any stated margin, and it's otherwise too close to tell if one is within that margin. Signs are counted likewise. A percentage is null where the mean size is within the margin. Agreement between methods doesn't show that they're right.", "quantities": [{"quantity": "the barrier from the lowest earlier minimum on the surface to the saddle, in eV"}, {"quantity": "the largest rise on the whole way from the reactants to the products, any desorption included, in eV"}, {"quantity": "the saddle's energy from the gas, in eV", "methods_and_checks": ["Plane-wave PAW DFT on slabs in the DFT code, with no zero-point terms. A learned potential proposed the structures, r²SCAN+rVV10 converged them, and any other method is a single point on those. This sort of step missed our check against measurements. Against 3 measured activation energies of hydrides' and HCl's sticking on Si(001) and Ge(001), with zero-point terms added and the lowest of our mechanisms for each, r²SCAN+rVV10 was off by 0.33 eV on average (98% of their mean size), and too low in each. On the same structures the error was 0.26 eV (77%) in HSE06-D3(BJ), 0.21 eV (62%) in rev-vdW-DF2, 0.19 eV (57%) in RPBE. An apparent activation energy of sticking is only a rough measure of the saddle's energy from the gas. RPBE has no dispersion term, so can put a state that dispersion binds, as it does a large adsorbed molecule, far too high. The methods' agreement is therefore also counted without it."], "members": [{"member": "(000-1)-2×2 with metal adatoms, at an adatom and the nearest rest atom (bare Al and bare N)", "r²SCAN+rVV10": -0.99, "HSE06-D3(BJ)": -0.68, "rev-vdW-DF2": -0.94, "RPBE": -0.37, "ωB97M-V": -0.51}, {"member": "(0001)-2×2 with metal adatoms, at an adatom and the nearest rest atom (bare Al and bare Al)", "note": "Its own record lists a doubt.", "r²SCAN+rVV10": -1.43, "HSE06-D3(BJ)": -1.16, "rev-vdW-DF2": -1.27, "RPBE": -0.62}, {"member": "(10-10), at two bonded surface atoms (bare Al and bare N)", "note": "Its own record lists a doubt. In its lowest product a fragment is also bonded to a further atom of the surface, and other members may have missed such a form. Its reaction energy is for the product in which NH₂ goes to the N atom and NH₂ to the Al atom, and its other values are for a path on which NH₂ goes to the Al atom and NH₂ to the N atom.", "r²SCAN+rVV10": -1.38, "HSE06-D3(BJ)": -0.8, "rev-vdW-DF2": -1.3, "RPBE": -0.66}], "agreement": {"margin": 0.03, "all methods but RPBE": {"on_each_member's_sign": {"agree": 3, "disagree": 0}, "on_each_pair's_order": {"agree": 2, "disagree": 0, "too_close_to_tell": 1}}, "all methods": {"on_each_member's_sign": {"agree": 3, "disagree": 0}, "on_each_pair's_order": {"agree": 2, "disagree": 1}}, "HSE06-D3(BJ) against r²SCAN+rVV10": {"on_each_member's_sign": {"agree": 3, "disagree": 0}, "on_each_pair's_order": {"agree": 3, "disagree": 0}, "mean_difference": 0.387, "mean_absolute_difference_as_percent_of_the_mean_size": 30.5, "mean_absolute_difference_in_changes_between_members_as_percent_of_their_mean_size": 70.5}, "rev-vdW-DF2 against r²SCAN+rVV10": {"on_each_member's_sign": {"agree": 3, "disagree": 0}, "on_each_pair's_order": {"agree": 2, "disagree": 0, "too_close_to_tell": 1}, "mean_difference": 0.0967, "mean_absolute_difference_as_percent_of_the_mean_size": 7.6, "mean_absolute_difference_in_changes_between_members_as_percent_of_their_mean_size": 25.0}, "RPBE against r²SCAN+rVV10": {"on_each_member's_sign": {"agree": 3, "disagree": 0}, "on_each_pair's_order": {"agree": 2, "disagree": 1}, "mean_difference": 0.717, "mean_absolute_difference_as_percent_of_the_mean_size": 56.6, "mean_absolute_difference_in_changes_between_members_as_percent_of_their_mean_size": 43.2}}}, {"quantity": "the adsorption energy, in eV", "methods_and_checks": ["Plane-wave PAW DFT on slabs in the DFT code, with no zero-point terms. A learned potential proposed the structures, r²SCAN+rVV10 converged them, and any other method is a single point on those. This sort of step missed our check against measurements. Against 3 measured activation energies of hydrides' and HCl's sticking on Si(001) and Ge(001), with zero-point terms added and the lowest of our mechanisms for each, r²SCAN+rVV10 was off by 0.33 eV on average (98% of their mean size), and too low in each. On the same structures the error was 0.26 eV (77%) in HSE06-D3(BJ), 0.21 eV (62%) in rev-vdW-DF2, 0.19 eV (57%) in RPBE. An apparent activation energy of sticking is only a rough measure of the saddle's energy from the gas. RPBE has no dispersion term, so can put a state that dispersion binds, as it does a large adsorbed molecule, far too high. The methods' agreement is therefore also counted without it."], "members": [{"member": "(000-1)-2×2 with metal adatoms, at an adatom and the nearest rest atom (bare Al and bare N)", "r²SCAN+rVV10": -2.24, "HSE06-D3(BJ)": -2.24, "rev-vdW-DF2": -2.01, "RPBE": -1.54, "ωB97M-V": -2.25}, {"member": "(0001)-2×2 with metal adatoms, at an adatom and the nearest rest atom (bare Al and bare Al)", "note": "Its own record lists a doubt. In its adsorbed state the surface is already a radical, so the gas has begun to react.", "r²SCAN+rVV10": -2.1, "HSE06-D3(BJ)": -2.05, "rev-vdW-DF2": -1.81, "RPBE": -1.06}, {"member": "(10-10), at two bonded surface atoms (bare Al and bare N)", "note": "Its own record lists a doubt. In its lowest product a fragment is also bonded to a further atom of the surface, and other members may have missed such a form. Its reaction energy is for the product in which NH₂ goes to the N atom and NH₂ to the Al atom, and its other values are for a path on which NH₂ goes to the Al atom and NH₂ to the N atom.", "r²SCAN+rVV10": -2.71, "HSE06-D3(BJ)": -2.68, "rev-vdW-DF2": -2.55, "RPBE": -1.8}], "agreement": {"margin": 0.03, "all methods but RPBE": {"on_each_member's_sign": {"agree": 3, "disagree": 0}, "on_each_pair's_order": {"agree": 3, "disagree": 0}}, "all methods": {"on_each_member's_sign": {"agree": 3, "disagree": 0}, "on_each_pair's_order": {"agree": 3, "disagree": 0}}, "HSE06-D3(BJ) against r²SCAN+rVV10": {"on_each_member's_sign": {"agree": 3, "disagree": 0}, "on_each_pair's_order": {"agree": 3, "disagree": 0}, "mean_difference": 0.0267, "mean_absolute_difference_as_percent_of_the_mean_size": 1.1, "mean_absolute_difference_in_changes_between_members_as_percent_of_their_mean_size": 8.2}, "rev-vdW-DF2 against r²SCAN+rVV10": {"on_each_member's_sign": {"agree": 3, "disagree": 0}, "on_each_pair's_order": {"agree": 3, "disagree": 0}, "mean_difference": 0.227, "mean_absolute_difference_as_percent_of_the_mean_size": 9.6, "mean_absolute_difference_in_changes_between_members_as_percent_of_their_mean_size": 21.3}, "RPBE against r²SCAN+rVV10": {"on_each_member's_sign": {"agree": 3, "disagree": 0}, "on_each_pair's_order": {"agree": 3, "disagree": 0}, "mean_difference": 0.883, "mean_absolute_difference_as_percent_of_the_mean_size": 37.6, "mean_absolute_difference_in_changes_between_members_as_percent_of_their_mean_size": 55.7}}}, {"quantity": "the reaction energy, in eV", "methods_and_checks": ["Plane-wave PAW DFT on slabs in the DFT code, with no zero-point terms. A learned potential proposed the structures, r²SCAN+rVV10 converged them, and any other method is a single point on those. This sort of step missed our check against measurements. Against 3 measured activation energies of hydrides' and HCl's sticking on Si(001) and Ge(001), with zero-point terms added and the lowest of our mechanisms for each, r²SCAN+rVV10 was off by 0.33 eV on average (98% of their mean size), and too low in each. On the same structures the error was 0.26 eV (77%) in HSE06-D3(BJ), 0.21 eV (62%) in rev-vdW-DF2, 0.19 eV (57%) in RPBE. An apparent activation energy of sticking is only a rough measure of the saddle's energy from the gas. RPBE has no dispersion term, so can put a state that dispersion binds, as it does a large adsorbed molecule, far too high. The methods' agreement is therefore also counted without it."], "members": [{"member": "(000-1)-2×2 with metal adatoms, at an adatom and the nearest rest atom (bare Al and bare N)", "r²SCAN+rVV10": -3.25, "HSE06-D3(BJ)": -3.28, "rev-vdW-DF2": -3.03, "RPBE": -2.51, "ωB97M-V": -3.35}, {"member": "(0001)-2×2 with metal adatoms, at an adatom and the nearest rest atom (bare Al and bare Al)", "note": "Its own record lists a doubt.", "r²SCAN+rVV10": -5.04, "HSE06-D3(BJ)": -4.97, "rev-vdW-DF2": -4.7, "RPBE": -4.16}, {"member": "(10-10), at two bonded surface atoms (bare Al and bare N)", "note": "Its own record lists a doubt. In its lowest product a fragment is also bonded to a further atom of the surface, and other members may have missed such a form. Its reaction energy is for the product in which NH₂ goes to the N atom and NH₂ to the Al atom, and its other values are for a path on which NH₂ goes to the Al atom and NH₂ to the N atom.", "r²SCAN+rVV10": -3.23, "HSE06-D3(BJ)": -3.17, "rev-vdW-DF2": -3.05, "RPBE": -2.42}], "agreement": {"margin": 0.03, "all methods but RPBE": {"on_each_member's_sign": {"agree": 3, "disagree": 0}, "on_each_pair's_order": {"agree": 2, "disagree": 0, "too_close_to_tell": 1}}, "all methods": {"on_each_member's_sign": {"agree": 3, "disagree": 0}, "on_each_pair's_order": {"agree": 2, "disagree": 0, "too_close_to_tell": 1}}, "HSE06-D3(BJ) against r²SCAN+rVV10": {"on_each_member's_sign": {"agree": 3, "disagree": 0}, "on_each_pair's_order": {"agree": 2, "disagree": 0, "too_close_to_tell": 1}, "mean_difference": 0.0333, "mean_absolute_difference_as_percent_of_the_mean_size": 1.4, "mean_absolute_difference_in_changes_between_members_as_percent_of_their_mean_size": 5.5}, "rev-vdW-DF2 against r²SCAN+rVV10": {"on_each_member's_sign": {"agree": 3, "disagree": 0}, "on_each_pair's_order": {"agree": 2, "disagree": 0, "too_close_to_tell": 1}, "mean_difference": 0.247, "mean_absolute_difference_as_percent_of_the_mean_size": 6.4, "mean_absolute_difference_in_changes_between_members_as_percent_of_their_mean_size": 8.8}, "RPBE against r²SCAN+rVV10": {"on_each_member's_sign": {"agree": 3, "disagree": 0}, "on_each_pair's_order": {"agree": 2, "disagree": 0, "too_close_to_tell": 1}, "mean_difference": 0.81, "mean_absolute_difference_as_percent_of_the_mean_size": 21.1, "mean_absolute_difference_in_changes_between_members_as_percent_of_their_mean_size": 7.7}}}]}